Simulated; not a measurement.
{"formula": "Ca3Ag2Au", "space_group": "Cmmm", "property": "orbital make-up of the electronic states", "method": {"name": "r²SCAN, with Löwdin's projections of the states", "program": "our DFT code", "known_error": "In our tests on 61 crystals, our DFT code and VASP agreed within 0.05 eV on a centre and 1 point on a share nine times in ten, but another choice of orbitals often changes a share by 10 to 60% of itself, and typically moves a centre by 0.1 eV, or by 0.3 for an early metal's d and 0.7 for a metal's p."}, "notes": ["Our DFT code projects the states on free atoms' orbitals, made orthogonal by Löwdin's method, and our own script averages over energy, so counts and shares are approximate.", "A shell's centre is the mean energy of the middle 80% of its filled states, over all its element's atoms, and its marks are the means around their 10% and 90% points. Its count includes its share of the bonds, so a formally empty shell has one too.", "Energies are from the Fermi level, and states are counted down to −12 eV. A shell may have gaps between its marks, so its centre is a mean and needn't be a level. Weight in a distant band can pull a mark far out, and the centre too.", "Densities of states are of both spins, and are converged to about 5%, except beside narrow peaks and in dips. Those at the Fermi level are averaged over about 0.1 eV, so beside a steep edge they take in its tail.", "The empty d shell of Ca is projected on for the shares, and not for the counts.", "The d shell of Ca is wide enough to take in part of the neighbours' states, so its weight at the Fermi level can be too high.", "These states are calculated without spin–orbit coupling, which would split Au 5d."], "caution": "Some of these results are doubtful; see the notes after them.", "values": {"filled_shells": {"Ag 4d": {"electrons_per_atom": 9.9, "centre_eV": -5.06, "lower_mark_eV": -5.4, "upper_mark_eV": -4.6}, "Au 5d": {"electrons_per_atom": 9.8, "centre_eV": -4.72, "lower_mark_eV": -5.2, "upper_mark_eV": -4.3}}, "states_at_the_fermi_level_per_eV_per_atom": 0.76, "mean_states_per_eV_per_atom_in_ranges_from_the_fermi_level": {"−1.5 to 0 eV": 0.34, "−0.3 to 0 eV": 0.65, "0 to 0.3 eV": 0.72, "0 to 1.5 eV": 0.59}, "shares_at_the_fermi_level_percent": {"Ca 3d": 53, "Ag 4d": 1, "Au 5d": 1, "the rest": 44}, "states_at_the_fermi_level_per_eV_per_atom_of_its_element": {"Ca 3d": 0.82, "Ag 4d": 0.032, "Au 5d": 0.047}}, "structure": {"cell": {"a": 5.171, "b": 15.603, "c": 3.644}, "sites": [["Ca", "2a", 0, 0, 0], ["Ca", "4i", 0, 0.3391, 0], ["Ag", "4j", 0, 0.1737, 0.5], ["Au", "2c", 0.5, 0, 0.5]], "relaxed_in": "r²SCAN", "starting_structure": "a calculated one from the Alexandria database"}, "ground_state": {"method": "r²SCAN", "program": "our DFT code", "energy_above_hull_meV_per_atom": 31, "magnetic_order": "none"}, "notes_on_the_results": {"notes": ["Within 1.5 eV of the Fermi level the density of states, per eV and atom and averaged over about 0.1 eV, is highest (0.77) at +0.05 eV. Within 1.5 eV of the Fermi level it is lowest (0.20) at −1.25 eV.", "The rest of the states lies in shells that aren't named, such as most elements' outer s, or in no orbital, as between the atoms. At the Fermi level it is so large that the named shells are a poor description. Most metals' empty p shells aren't projected on, so their neighbours' counts and shares take in part of that weight."]}, "run_times": {"this_property": ["Our DFT code, r²SCAN single point with density of states, 2 runs (6 atoms, 490 k-points, 3,528-point k-mesh for the density of states): 24 to 27 s each on 16 vCPUs (AMD EPYC).", "Of these, the runs added for the analysis of the shells (methods run: r²SCAN) used 6.4 vCPU-minutes.", "Of these, the runs added for the analysis of the Fermi level (methods run: r²SCAN) used 7.2 vCPU-minutes.", "A calculation may also rest on runs that weren't added for it."]}}